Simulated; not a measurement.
{"formula": "LaCu3Pd4O12", "space_group": "Im-3", "property": "Bader charges", "method": {"name": "r²SCAN+U (U = 3 eV on Cu), with Bader's analysis of the density", "program": "our DFT code", "known_error": "In our tests on over 100 crystals, our DFT code's and VASP's mean charges of an element differed by 0.01 e in the median, and by about 0.3 e at most, in perchlorates, where our DFT code's match a calculation with all the electrons."}, "notes": ["A Bader charge is not an oxidation state: in a salt it's usually smaller, and in an alloy it also counts how the atoms share the space.", "Our own script averages the atoms' charges, and gives any maximum of the density on a bond between two like atoms of a non-metal or metalloid to those atoms.", "Electrons between the atoms, as in an electride, count as an atom's unless the density has a maximum there.", "The remaining notes are on the crystal's structure and ground state.", "r²SCAN+U can choose the wrong magnetic order, or give one to a crystal that really has none."], "caution": "The crystal's structure or ground state is in some doubt; see the notes after the results.", "structure": {"cell": {"a": 7.539}, "sites": [["La", "2a", 0, 0, 0], ["Cu", "6b", 0, 0.5, 0.5], ["Pd", "8c", 0.25, 0.25, 0.25], ["O", "24g", 0, 0.1701, 0.3063]], "relaxed_in": "r²SCAN+U (U = 3 eV on Cu)", "starting_structure": "a calculated one from the Alexandria database"}, "values": {"mean_charges_e": {"La": 2.18, "Cu": 1.23, "Pd": 1.44, "O": -0.97}, "mean_basin_volumes_Å3": {"La": 15.9, "Cu": 9.9, "Pd": 11.0, "O": 10.4}}, "ground_state": {"method": "r²SCAN+U", "program": "our DFT code", "energy_above_hull_meV_per_atom": 0, "magnetic_order": "ferromagnetic", "kind_of_order_is_decided_in_this_method": false}, "notes_on_the_results": {"notes": ["The remaining notes are on the crystal's structure and ground state.", "The magnetic order is undecided, since the lowest states are too close to rank with confidence.", "The crystal comes out as a metal with its U, which suits insulators: a U favours moments, and an order of charges or orbitals that would open a gap can be missed."]}, "run_times": {"this_property": ["Our DFT code, r²SCAN+U single point with Bader charges (20 atoms, 8×8×8 k-mesh, spin-polarised): 41 s on 16 vCPUs (Intel Xeon)."]}}